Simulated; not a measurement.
{"formula": "Na2Sr7Al6F34", "space_group": "C2/m", "property": "spin–orbit splittings at the band edges", "method": {"name": "r²SCAN with spin–orbit coupling", "program": "dft", "known_error": "In our tests on 11 semiconductors with no atom heavier than tellurium, r²SCAN's split-off energies were typically 5% under the measured ones (in Carrier and Wei, arXiv:cond-mat/0403409), while its gaps are usually too narrow, and its spin splittings have had only one test against measurement (Sakano et al., arXiv:1205.3005)."}, "notes": ["The bands, and so the gap, were made self-consistent with spin–orbit coupling, with no atom moved.", "The crystal has an inversion, which with time reversal keeps every level twofold, so no band's spins are split.", "Coordinates of k are in the reciprocal axes of the conventional cell.", "The remaining notes are on the crystal's structure and ground state.", "The gap of a halide in r²SCAN is typically 25 to 35% too narrow, by our tests."], "values": {"r²SCAN_gap_without_the_coupling_eV": 8.15, "r²SCAN_gap_with_the_coupling_eV": 8.15, "valence_top_at": "zone-boundary point k = (1, 0, 0)", "conduction_bottom_at": "Γ", "valence_spin_splitting_meV": 0, "valence_spin_splitting_coefficient_α_eV_Å": 0, "conduction_spin_splitting_meV": 0, "conduction_spin_splitting_coefficient_α_eV_Å": 0}, "structure": {"cell": {"a": 16.051, "b": 10.803, "c": 7.238, "beta": 101.16}, "sites": [["Na", "2a", 0, 0, 0], ["Na", "2c", 0, 0, 0.5], ["Sr", "2b", 0, 0.5, 0], ["Sr", "4i", 0.2387, 0, 0.8744], ["Sr", "8j", 0.1452, 0.1993, 0.302], ["Al", "4i", 0.3304, 0, 0.4552], ["Al", "8j", 0.1102, 0.2572, 0.7994], ["F", "4i", 0.0767, 0, 0.2807], ["F", "4i", 0.254, 0, 0.2346], ["F", "4i", 0.3966, 0, 0.6847], ["F", "8j", 0, 0.2804, 0.797], ["F", "8j", 0.0944, 0.1486, 0.6092], ["F", "8j", 0.1062, 0.3826, 0.6278], ["F", "8j", 0.1157, 0.1297, 0.9647], ["F", "8j", 0.1311, 0.3678, 0.9954], ["F", "8j", 0.2221, 0.2404, 0.8122], ["F", "8j", 0.2326, 0.383, 0.4583]], "relaxed_in": "r²SCAN", "starting_structure": "a measured one from the Crystallography Open Database"}, "ground_state": {"method": "r²SCAN", "program": "dft", "energy_above_hull_meV_per_atom": 0, "magnetic_order": "none"}, "notes_on_the_results": {"notes": ["Without the coupling, neither edge is a threefold level that lies clear of the other bands, so no split-off energy is given."]}, "run_times": {"this_property": ["r²SCAN+SOC single point with band energies (49 atoms, 18 k-points, with a search for the band edges over many further k-points): 50 s on 16 vCPUs (AMD EPYC)."]}}